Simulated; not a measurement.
{"formula": "C13H16O3", "space_group": "P2_1", "property": "band gap", "method": {"name": "HSE06, without phonons or spin–orbit coupling, but for the values that name the coupling", "program": "dft", "known_error": "In our tests on crystals of molecules or rare-gas atoms, HSE06's gap was 2 to 4.6 eV narrower than our G₀W₀'s and 3.8 narrower than one measured band gap, though 0.3 above one edge of absorption."}, "notes": ["Coordinates of k are in the reciprocal axes of the conventional cell."], "structure": {"cell": {"a": 7.06, "b": 8.324, "c": 9.124, "beta": 92.27}, "sites": [["C", "2a", 0.0142, 0, 0.163], ["C", "2a", 0.0231, 0.1339, 0.4117], ["C", "2a", 0.1025, 0.5684, 0.7154], ["C", "2a", 0.1111, 0.8598, 0.2385], ["C", "2a", 0.1703, 0.1221, 0.1194], ["C", "2a", 0.1826, 0.3404, 0.3063], ["C", "2a", 0.2242, 0.9417, 0.899], ["C", "2a", 0.2226, 0.9002, 0.3542], ["C", "2a", 0.228, 0.0747, 0.3946], ["C", "2a", 0.273, 0.1847, 0.262], ["C", "2a", 0.3149, 0.0507, 0.0156], ["C", "2a", 0.3553, 0.1118, 0.5283], ["C", "2a", 0.4221, 0.1863, 0.9434], ["H", "2a", 0.0362, 0.6115, 0.4818], ["H", "2a", 0.0787, 0.4672, 0.9304], ["H", "2a", 0.0911, 0.7373, 0.2009], ["H", "2a", 0.099, 0.2221, 0.0618], ["H", "2a", 0.1095, 0.0031, 0.8374], ["H", "2a", 0.1678, 0.8318, 0.9459], ["H", "2a", 0.3041, 0.8135, 0.4191], ["H", "2a", 0.329, 0.9052, 0.8207], ["H", "2a", 0.3118, 0.0414, 0.6219], ["H", "2a", 0.349, 0.2389, 0.5586], ["H", "2a", 0.3282, 0.2535, 0.867], ["H", "2a", 0.4162, 0.9805, 0.0832], ["H", "2a", 0.4243, 0.1993, 0.2481], ["H", "2a", 0.4795, 0.2709, 0.0246], ["H", "2a", 0.4605, 0.6395, 0.1184], ["H", "2a", 0.5021, 0.082, 0.5064], ["O", "2a", 0.0318, 0.3074, 0.3898], ["O", "2a", 0.223, 0.4766, 0.2759], ["O", "2a", 0.274, 0.5698, 0.7154]], "relaxed_in": "r²SCAN+rVV10", "starting_structure": "a measured one from the Crystallography Open Database"}, "values": {"band_gap_eV": 4.88, "gap_type": "direct", "valence_top_at": "zone-boundary point k = (0.5, 0, 0)", "conduction_bottom_at": "zone-boundary point k = (0.5, 0, 0)", "least_direct_gap_eV": 4.88, "band_gap_with_spin_orbit_eV": 4.88}, "ground_state": {"method": "r²SCAN+rVV10", "program": "dft", "energy_above_hull_meV_per_atom": 172, "band_gap_eV": 3.66, "magnetic_order": "none"}, "notes_on_the_results": {"notes": ["The conduction bands are as low at the zone-boundary point k = (0.5, 0, −0.5), to within 0.01 eV.", "Spin–orbit coupling doesn't change the gap in r²SCAN on this structure, and so is taken not to change HSE06's.", "The remaining notes are on the crystal's structure and ground state.", "Its volume ends 7% smaller than in the measured structure from which it began. The calculation leaves out thermal and zero-point expansion."]}, "run_times": {"this_property": ["HSE06 single point with band energies (64 atoms, 12 k-points, bands at 7 k-points): 50 s on 16 vCPUs (Intel Xeon).", "r²SCAN single point, 2 runs (64 atoms): 19 s (24 k-points) and 40 s (72 k-points) on 16 vCPUs (Intel Xeon).", "r²SCAN single point with band energies, 3 runs (64 atoms, 24 k-points): from 12 s (bands at 10 k-points) to 52 s (bands at 57 k-points) on 16 vCPUs (Intel Xeon), summing to 1.8 min.", "r²SCAN+SOC single point with band energies (64 atoms, 24 k-points, with a search for the band edges over many further k-points): 4.4 min on 16 vCPUs (Intel Xeon).", "Together these used 2.1 vCPU-hours.", "Of these, the runs added for a study of the band edges with spin–orbit coupling (methods run: r²SCAN, r²SCAN+SOC) used 1.9 vCPU-hours.", "A calculation may also rest on runs that weren't added for it."]}}